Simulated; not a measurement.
{"material": "amorphous Y₀.₆Ho₀.₄O₁.₅ on 4H-SiC", "family": "amorphous insulators on GaN and silicon carbide", "design": {"channel": "4H-SiC", "host": "Y", "guest": "Ho", "share": 0.4, "nitrogen": 0}, "what": "one cell of amorphous Y₀.₆Ho₀.₄O₁.₅", "formula": "Ho16Y24O60", "method": "Quenched from the melt with the learned potential PET-MAD, which also gave the vibrations, and relaxed with its cell in r²SCAN (our DFT code). The gap with vibrations is from one snapshot, so its difference from the gap at rest is noisy. A gap is at Γ. It passes over one filled level for every 20 anions, and up to as many empty ones that are spread over fewer than ten atoms. The optical permittivity is from r²SCAN in VASP.", "check_against_measurements": {"summary": "Barriers for holes were compared with 18 photoemission values from three groups, mostly of simple oxides on GaN. A change of insulator within one group's values was 0.63 eV off, against 1.03 eV for predicting no change, but among the metal oxides alone it was hardly better than predicting no change. Barriers for electrons failed the same check (1.6 eV off, no better than no change), and oxynitrides, the interface's own dipole and the other properties are unchecked.", "properties": {"barrier for holes": {"bar": "missed, with an error in a change of 0.63 eV, where 0.5 was allowed and predicting no change gives 1.03", "least_change_taken_as_resolved": "0.65 eV"}}, "failed": {"barrier for electrons": "an error in a change of 1.63 eV, against a bar of 0.50 and 1.60 for predicting no change"}}, "known_limit": "Against 12 measured cases on GaN and SiC, ten of this method's conduction edges were within about 0.8 eV, as often high as low. MgO's was about 3 eV too low, and that of an oxide of Al and Ti 1.5 eV too high. So a change in the barrier for electrons between insulators was no better than predicting none. Where our DFT code holds a lanthanide's 4f shell in the core, it uses pslibrary's PAW files with an added f projector. That projector was set by agreement with VASP, so a repeat in VASP isn't wholly independent.", "caveats": ["The learned potential treated Ho as Y. DFT has Ho with its 4f shell in the core, so the edges leave out any 4f levels.", "By our own rule, a cell is partly crystallised if its cations' strongest Bragg peak is over half a perfect crystal's. Glassy ones have 0.15 to 0.4 of it, and some lie between.", "The hybrid's gaps of these glasses can miss those of real films by about 2 eV either way. Silica's is 9.9 eV against a measured 8.9 (Afanas'ev and Stesmans, 2000), and MgO's barriers on GaN are 2.3 eV for holes and 0.1 for electrons, against a measured 1.2 and 2.8 (Supardan and colleagues, 2019)."], "quench_ps": 14.1, "partly_crystallised": false, "density_g_cm3": 6.403, "optical_permittivity_zz": 3.782, "gap_ev": {"r2scan": 3.978, "hse06": 4.956, "dielectric_dependent_pbe0": 5.82, "dielectric_dependent_pbe0_with_vibrations": 5.645}, "cations": {"Ho": {"anions_around": 6.25, "median_bond_angstrom": 2.271}, "Y": {"anions_around": 6.292, "median_bond_angstrom": 2.28}}, "largest_force_left_ev_angstrom": 0.031, "structure_from_learned_potential": {"lattice_angstrom": [[11.487, 0.0, 0.0], [0.0, 11.487, 0.0], [0.0, 0.0, 11.487]], "sites_fractional": [["Y", 0.3899, 0.3088, 0.1682], ["Y", 0.1602, 0.5482, 0.1234], ["O", 0.0503, 0.7166, 0.1582], ["Ho", 0.6617, 0.8989, 0.9204], ["Ho", 0.0711, 0.2198, 0.6802], ["O", 0.9906, 0.7295, 0.9038], ["Y", 0.6457, 0.1947, 0.0962], ["Ho", 0.129, 0.8302, 0.999], ["O", 0.0937, 0.7565, 0.4029], ["O", 0.3222, 0.8057, 0.5779], ["Y", 0.1986, 0.6664, 0.5434], ["O", 0.4969, 0.2763, 0.6927], ["Y", 0.8122, 0.9555, 0.2025], ["Ho", 0.8856, 0.6804, 0.072], ["O", 0.9375, 0.0337, 0.326], ["O", 0.7973, 0.5595, 0.2131], ["O", 0.0616, 0.7944, 0.6395], ["Y", 0.9141, 0.3706, 0.1925], ["O", 0.7124, 0.7669, 0.7759], ["O", 0.2461, 0.1981, 0.1066], ["Ho", 0.1467, 0.9385, 0.728], ["Y", 0.6865, 0.2734, 0.6408], ["Y", 0.7047, 0.9701, 0.653], ["O", 0.5044, 0.908, 0.0248], ["O", 0.2534, 0.8254, 0.8431], ["O", 0.5503, 0.4171, 0.2897], ["O", 0.8654, 0.8051, 0.3156], ["O", 0.7194, 0.2727, 0.8253], ["Y", 0.1539, 0.3944, 0.3955], ["O", 0.2536, 0.6966, 0.0514], ["Y", 0.8951, 0.7699, 0.7357], ["O", 0.5804, 0.8491, 0.5704], ["Ho", 0.4293, 0.8622, 0.7178], ["O", 0.0771, 0.0497, 0.5804], ["Ho", 0.8723, 0.1909, 0.4134], ["Y", 0.5459, 0.3543, 0.8757], ["Y", 0.6336, 0.5047, 0.1137], ["Y", 0.9113, 0.0757, 0.9404], ["O", 0.4901, 0.723, 0.8252], ["Ho", 0.0838, 0.0954, 0.1978], ["O", 0.0369, 0.2526, 0.314], ["O", 0.7614, 0.3452, 0.0745], ["Y", 0.2132, 0.8248, 0.2609], ["Y", 0.8928, 0.4717, 0.5815], ["Ho", 0.0643, 0.5429, 0.8406], ["Y", 0.5464, 0.7946, 0.1679], ["O", 0.889, 0.5612, 0.7496], ["O", 0.4704, 0.1709, 0.9615], ["O", 0.0451, 0.4883, 0.2603], ["O", 0.7026, 0.1218, 0.5233], ["O", 0.4302, 0.032, 0.4579], ["O", 0.3124, 0.4938, 0.4947], ["O", 0.4892, 0.6187, 0.1475], ["O", 0.0775, 0.0923, 0.8363], ["O", 0.2067, 0.9574, 0.1121], ["O", 0.3999, 0.8912, 0.2453], ["O", 0.6755, 0.509, 0.9127], ["Y", 0.4419, 0.8364, 0.4333], ["Ho", 0.0017, 0.9091, 0.4606], ["O", 0.1714, 0.9907, 0.3532], ["O", 0.8297, 0.3729, 0.3795], ["Y", 0.337, 0.6355, 0.885], ["O", 0.8384, 0.8707, 0.5642], ["O", 0.055, 0.5236, 0.4992], ["O", 0.4888, 0.1525, 0.2135], ["O", 0.4522, 0.4942, 0.7914], ["Y", 0.6881, 0.4953, 0.3958], ["Y", 0.6233, 0.6051, 0.7563], ["O", 0.7387, 0.0468, 0.0285], ["O", 0.9709, 0.9638, 0.0776], ["O", 0.6843, 0.4563, 0.5965], ["O", 0.8331, 0.9609, 0.8056], ["O", 0.7283, 0.7948, 0.0761], ["O", 0.2563, 0.2654, 0.7844], ["O", 0.3124, 0.7044, 0.366], ["O", 0.2044, 0.269, 0.5416], ["O", 0.5563, 0.9986, 0.7745], ["O", 0.6388, 0.9096, 0.3118], ["Ho", 0.4117, 0.1374, 0.7855], ["Y", 0.3823, 0.0284, 0.1009], ["O", 0.5201, 0.3691, 0.0564], ["O", 0.7385, 0.1465, 0.2614], ["O", 0.0161, 0.3549, 0.8167], ["O", 0.9641, 0.5058, 0.0198], ["Ho", 0.3282, 0.4068, 0.6655], ["O", 0.8972, 0.2745, 0.599], ["Ho", 0.2556, 0.0848, 0.4957], ["Ho", 0.152, 0.2733, 0.9487], ["Y", 0.8397, 0.3983, 0.9051], ["Ho", 0.7218, 0.7806, 0.4394], ["O", 0.99, 0.226, 0.0553], ["O", 0.3064, 0.0234, 0.6808], ["O", 0.2784, 0.4417, 0.2455], ["O", 0.2201, 0.5686, 0.7306], ["Ho", 0.4151, 0.5546, 0.3299], ["O", 0.2065, 0.4622, 0.9619], ["O", 0.5706, 0.6661, 0.3873], ["Y", 0.5841, 0.0837, 0.3665], ["Y", 0.9608, 0.6376, 0.3432], ["O", 0.8194, 0.6172, 0.4754]]}, "structure_after_r2scan": {"lattice_angstrom": [[11.421, 0.326, -0.008], [0.326, 11.546, 0.17], [-0.008, 0.17, 11.286]], "sites_fractional": [["Y", 0.3549, 0.3129, 0.1105], ["Y", 0.1438, 0.5415, 0.1124], ["O", 0.0148, 0.7144, 0.1326], ["Ho", 0.6565, 0.9046, 0.929], ["Ho", 0.082, 0.2132, 0.661], ["O", 0.0054, 0.7359, 0.8845], ["Y", 0.637, 0.2034, 0.1083], ["Ho", 0.1102, 0.8305, 0.0085], ["O", 0.0968, 0.7419, 0.3889], ["O", 0.3075, 0.8267, 0.582], ["Y", 0.2019, 0.6666, 0.5431], ["O", 0.506, 0.287, 0.6985], ["Y", 0.8095, 0.9592, 0.202], ["Ho", 0.8599, 0.6771, 0.0237], ["O", 0.9375, 0.0332, 0.3232], ["O", 0.804, 0.5677, 0.1893], ["O", 0.0608, 0.7927, 0.6317], ["Y", 0.9128, 0.3769, 0.1987], ["O", 0.7476, 0.7408, 0.8593], ["O", 0.2224, 0.1825, 0.0928], ["Ho", 0.1402, 0.9312, 0.7308], ["Y", 0.7034, 0.2752, 0.6438], ["Y", 0.6803, 0.9786, 0.6418], ["O", 0.5013, 0.9121, 0.0378], ["O", 0.2584, 0.8236, 0.8528], ["O", 0.5692, 0.4319, 0.2934], ["O", 0.868, 0.8191, 0.3305], ["O", 0.7393, 0.2578, 0.8325], ["Y", 0.1697, 0.3873, 0.3964], ["O", 0.2418, 0.6926, 0.0707], ["Y", 0.8908, 0.7806, 0.7315], ["O", 0.5924, 0.8065, 0.6068], ["Ho", 0.4173, 0.8699, 0.7307], ["O", 0.078, 0.0381, 0.5754], ["Ho", 0.8679, 0.1875, 0.4084], ["Y", 0.562, 0.3612, 0.8732], ["Y", 0.6351, 0.5017, 0.1178], ["Y", 0.8883, 0.0875, 0.9227], ["O", 0.5009, 0.7368, 0.8445], ["Ho", 0.0791, 0.0839, 0.1972], ["O", 0.0259, 0.2459, 0.2979], ["O", 0.7589, 0.3422, 0.0878], ["Y", 0.2298, 0.8148, 0.2622], ["Y", 0.9084, 0.4675, 0.5846], ["Ho", 0.0646, 0.5487, 0.8205], ["Y", 0.556, 0.7938, 0.1832], ["O", 0.896, 0.5847, 0.7312], ["O", 0.4434, 0.1889, 0.9571], ["O", 0.0483, 0.4864, 0.2661], ["O", 0.6948, 0.133, 0.5216], ["O", 0.4546, 0.0142, 0.5025], ["O", 0.3264, 0.4822, 0.4921], ["O", 0.4867, 0.6286, 0.1392], ["O", 0.0654, 0.0942, 0.8247], ["O", 0.2058, 0.946, 0.1145], ["O", 0.4036, 0.8963, 0.2655], ["O", 0.6896, 0.5031, 0.9142], ["Y", 0.4547, 0.8233, 0.4499], ["Ho", 0.0031, 0.9003, 0.4561], ["O", 0.1694, 0.9762, 0.3516], ["O", 0.8255, 0.3722, 0.3761], ["Y", 0.351, 0.6493, 0.9059], ["O", 0.8301, 0.8798, 0.5653], ["O", 0.0826, 0.4991, 0.5286], ["O", 0.468, 0.1626, 0.2133], ["O", 0.4673, 0.5103, 0.7944], ["Y", 0.6883, 0.5016, 0.4125], ["Y", 0.6349, 0.6231, 0.7666], ["O", 0.7261, 0.0538, 0.0286], ["O", 0.9672, 0.9785, 0.0691], ["O", 0.6963, 0.4604, 0.6102], ["O", 0.8051, 0.9659, 0.7961], ["O", 0.731, 0.8107, 0.095], ["O", 0.25, 0.2761, 0.7617], ["O", 0.3295, 0.7, 0.3858], ["O", 0.2089, 0.2338, 0.5113], ["O", 0.5435, 0.9987, 0.7777], ["O", 0.6354, 0.9128, 0.3319], ["Ho", 0.4087, 0.1497, 0.7775], ["Y", 0.3728, 0.0296, 0.1078], ["O", 0.5206, 0.3728, 0.0548], ["O", 0.7266, 0.1402, 0.2687], ["O", 0.0154, 0.3675, 0.7881], ["O", 0.9756, 0.5079, 0.9989], ["Ho", 0.3414, 0.4237, 0.6758], ["O", 0.9013, 0.2664, 0.5911], ["Ho", 0.2601, 0.0523, 0.4988], ["Ho", 0.1386, 0.2614, 0.9288], ["Y", 0.8553, 0.383, 0.9138], ["Ho", 0.7296, 0.7784, 0.4471], ["O", 0.9673, 0.2429, 0.015], ["O", 0.2923, 0.0299, 0.7007], ["O", 0.2831, 0.441, 0.2369], ["O", 0.2357, 0.5788, 0.7415], ["Ho", 0.4153, 0.5459, 0.3167], ["O", 0.2239, 0.425, 0.9811], ["O", 0.5795, 0.6741, 0.378], ["Y", 0.5689, 0.0888, 0.3698], ["Y", 0.952, 0.6489, 0.312], ["O", 0.8318, 0.6129, 0.4643]]}, "run_times": ["r²SCAN and HSE06 on the channel's crystal in our DFT code (8 atoms): 8 s on 16 vCPUs (Intel Xeon).", "melt, quench and vibrations of the glass with PET-MAD, 6 runs (100 atoms): 1,568 to 2,231 s each on 4 vCPUs (AMD EPYC).", "r²SCAN relaxation of the glass in our DFT code, 6 runs (100 atoms): 233 to 641 s each on 16 vCPUs (Intel Xeon).", "levels of the glass in our DFT code, once with HSE06 and twice with dielectric-dependent PBE0, 6 runs (100 atoms): 333 to 576 s each on 16 vCPUs (Intel Xeon).", "melt and quench of the insulator on the channel with PET-MAD, 10 runs (275 atoms): 631 to 1,515 s each on 16 vCPUs (AMD EPYC, Intel Xeon).", "r²SCAN relaxation of the stack in our DFT code, 10 runs (371 atoms): 283 to 717 s each on 16 vCPUs (Intel Xeon)."]}